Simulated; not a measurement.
{"what": "Modifying a surface, as before an etch: added HCl, on α-quartz SiO₂(0001) with 9.7 geminal silanols per nm²", "coverage": "1 HCl molecule in the cell, which is 0.7 per nm², or 1/7 for each (1×1) cell of the unreconstructed face", "series": "The coverage changes, through 1, 2, 4, 6 and 8 in the cell.", "method": "Plane-wave PAW DFT in our DFT code, with a smooth cutoff centred on 570 eV, a Γ-centred 2×2 mesh, a dipole correction, and Gaussian smearing of 0.02 eV, extrapolated to zero. Slabs and gases were relaxed in r²SCAN+rVV10. RPBE, rev-vdW-DF2 and HSE06 are single points on the r²SCAN+rVV10 structures and lattice, and of those only rev-vdW-DF2 has dispersion. The cell keeps the untreated lattice, so a modified layer can be strained. Energies have no zero-point, thermal or spin–orbit terms, and none is a barrier. Each slab's energy had a search for lower electronic states, spin-polarised ones included (a lighter one in HSE06). Each gas is the lowest of a few shapes, in each functional's own lowest spin, which needn't be the measured ground state.", "starting_surface": "H₂₈O₈₄Si₃₅, over 143.6 Å². The slab was cut from the bulk crystal, with five planes of Si. Its lowest layers are held at the bulk's places, and their cut bonds are capped with OH. Its top was annealed with the learned potential PET-MAD-S 1.6, and r²SCAN+rVV10 then chose among several forms.", "search": "Basin hopping with short anneals, on the learned potentials PET-MAD-XS and PET-MAD-S (1.6), which have no spin, tried 3,671 structures, with the added atoms on the surface, in its bonds and beneath it. The lowest structures with other added elements were also tried here, first on a learned potential. The surface's own atoms could move, but none was added or lost. A structure didn't count if a molecule had come off (but for a hydride that hydrogen bonds hold), if two like added atoms had bonded, if one lay among the held atoms, or if it stood over 6 Å above the starting top. DFT calculated 16 of them and relaxed 13, with PET-MAD-S choosing the optimiser's steps. The lowest in this cell needn't be the real surface's form, nor one that it can reach.", "known_errors": "This surface's values haven't been checked against measurements. On elemental metals, r²SCAN+rVV10 overbound 14 measured adatoms by a mean 12% of their bonds (0.41 eV), and RPBE erred by 5%. Against nine measured enthalpies of reactions among main-group gases, the bare electronic energies were off by a mean 2% (0.16 eV) in r²SCAN+rVV10, 8% in RPBE, 5% in rev-vdW-DF2 and 2% in HSE06. Against four of tungsten's fluorides, which also lack spin–orbit coupling, r²SCAN+rVV10 overbound by a mean 7% (0.9 eV). Removal energies haven't been checked against measurements, and aren't etch rates. They can jump by several eV between coverages, with how well the hole heals. Of about 1,600 whose remaining atoms another calculation also reached, a fifth were over 10% lower with the rest in its lowest known form. RPBE's removal energies can be far below the others'. In one test each on Si, TiN and HfO₂, relaxing the slabs in RPBE at its own volume raised them by 1, 5 and 19% (up to 0.65 eV), which closed under a fifth of that difference. A second search, twice as hard and from another seed, ended over 0.05 eV a cell above or below the first in 3 of 78 plain overlayers, and in 33 of 76 rebuilt layers. Those 33 differed by a median 3% of the mean reaction energy (0.04 eV), and four by over 10%. On the same structures and one k-point, VASP differed from our DFT code by a mean 0.7% in both 173 reaction energies (0.01 eV) and 100 removal energies (0.03 eV).", "lowest_structure_in_r²SCAN+rVV10": "The added atoms lie on the surface, and break none of its back bonds. Still whole: 1 of the 1 HCl.", "reaction_energies_eV (negative is downhill)": [{"reaction": "HCl(g) → HCl(surface, split or whole)", "mean_from_the_starting_surface": {"r²SCAN+rVV10": -0.31, "RPBE": -0.01, "rev-vdW-DF2": -0.29, "HSE06": -0.17}, "methods_on_its_sign": "too near zero to tell"}], "taking_off_an_atom": {"about": "The energy to take one atom of the surface into the gas, alone or with ligands from within 5 Å. PET-MAD-S ranked up to 12 unlike atoms that have enough within that reach, mostly with only their own and the nearest others, and DFT relaxed what the easiest of those left behind. That had no further search, so each value is an upper bound on its reaction's energy in this cell. A lone atom was taken from a modified site. Bonds and moves are net changes, since a like atom can drop into the hole. Only these products were tried.", "from_this_surface": [{"leaves_as": "H₂O(g)", "its_unpaired_electrons_in_r²SCAN+rVV10": 0, "energy_eV": {"r²SCAN+rVV10": 0.86, "RPBE": 0.61, "rev-vdW-DF2": 0.84, "HSE06": 0.74}, "methods_on_the_sign": "they agree", "bonds_cut": {"Si–O": 1, "Cl–H": 1}, "net_bonds_gained_by_the_rest": {"Si–Cl": 1}, "its_ligands": "It had 1 of its 2 ligands, and took 1 from other atoms.", "atoms_tried": 12, "largest_move_of_the_rest_Å": 2.59}]}, "the_modified_layer": {"about": "All in r²SCAN+rVV10, as means over each group. For the surface's own atoms, two numbers are the values before and after the modification. Bonds are judged by distance. A back bond joins two of the starting surface's atoms, other than H and terminal groups, and counts as broken once it's 25% longer or another atom has gone into it. ICOHP (more negative for a stronger covalent bond, and not a bond energy) and the bond order ICOBI come from our DFT code's own, still provisional projection, and compare only between bonds of the same elements. Bader's charges are left out where their basins are in doubt. Löwdin's depend on the projection, and show only trends.", "added_atoms": [{"atoms": "1 Cl, bonded to 1 H", "height_over_those_Å": 1.06, "Bader_charge_e": -0.44, "Löwdin_charge_e": -0.23, "Cl–H": {"length_Å": 1.333, "ICOHP_eV": -7.37, "ICOBI": 0.79}}, {"atoms": "1 H, bonded to 1 Cl", "height_over_those_Å": -1.06, "Bader_charge_e": 0.42, "Löwdin_charge_e": 0.27, "H–Cl": {"length_Å": 1.333, "ICOHP_eV": -7.37, "ICOBI": 0.79}}], "lowest_and_highest_added_atom_over_the_starting_top_Å": [1.19, 2.25], "mean_distance_to_the_nearest_like_added_atom_Å": {"Cl": 12.88, "H": 12.88}, "broken_back_bonds_in_the_cell": 0, "held_by_hydrogen_bonds_alone": {"HCl": 1}}, "levels_eV": {"about": "The edges are the highest filled and lowest empty levels on the mesh, from the vacuum over the top face. The whole slab's are often states of its untreated back. They are a thin slab's, which may be surface states, and aren't the bulk's ionisation energy or electron affinity.", "edges": {"r²SCAN+rVV10": {"before": {"whole_slab": [-8.36, -1.91]}, "after": {"whole_slab": [-8.43, -2.04]}}, "HSE06": {"before": {"whole_slab": [-9.29, -1.64]}, "after": {"whole_slab": [-9.13, -1.77]}}}, "rise_of_the_vacuum_level_over_the_held_atoms'_potential": {"r²SCAN+rVV10": 0.14, "RPBE": 0.14, "rev-vdW-DF2": 0.13, "HSE06": 0.14}}, "other_structures": {"others_that_r²SCAN+rVV10_relaxed_to_within_0.01_to_0.2_eV_a_cell": 3, "some_with_other_sites_or_bonds (which needn't be the next lowest)": [{"r²SCAN+rVV10_energy_above_this_one_eV_a_cell": 0.28, "added_atoms": "1 Cl bonded to 1 Si; 1 H bonded to 1 O. Broken bonds of the surface's own: 0."}]}, "structure": {"about": "Relaxed in r²SCAN+rVV10, in Cartesian Å, and without its 78 deepest atoms.", "cell": [[12.878, 0.0, 0.0], [-6.439, 11.153, 0.0], [0.0, 0.0, 29.0]], "added": ["Cl -1.03 4.03 13.54", "H -1.82 4.24 12.48"], "others": ["H 0.40 4.70 12.12", "O 0.93 5.06 11.39", "H 4.31 3.15 11.32", "O 5.26 3.36 11.30", "H 7.92 6.46 11.30", "O -0.27 9.76 11.30", "H -1.22 9.56 11.29", "H 0.61 0.01 11.28", "O 1.56 0.21 11.28", "O 4.29 8.16 11.26", "H 3.34 7.97 11.26", "O 8.87 6.67 11.24", "H 1.10 6.75 11.24", "H 8.81 1.52 11.23", "O 9.76 1.77 11.23", "H 4.63 9.92 11.18", "H 5.56 5.16 11.18", "H -3.62 8.35 11.18", "H 6.51 0.35 11.17", "H 1.93 1.91 11.17", "O 10.24 4.37 11.08", "O 1.45 7.64 11.03", "H 9.89 3.45 11.03", "O 2.34 2.79 11.01", "O 5.04 10.79 11.00", "O -3.21 9.22 11.00", "O 5.97 6.02 10.98", "O 6.92 1.22 10.97", "Si 1.65 4.07 10.32", "Si 0.66 8.85 10.30", "Si 6.17 2.48 10.28", "Si -3.95 10.46 10.28", "Si -3.14 5.69 10.28", "Si 10.74 0.88 10.27", "Si 5.23 7.27 10.26", "O -0.89 1.81 9.82", "O -1.81 6.49 9.81", "O 6.48 8.18 9.80", "O 3.74 0.21 9.79", "O 7.42 3.39 9.79", "O 1.88 9.77 9.78", "O 2.89 4.91 9.73", "O 0.63 3.75 9.09", "O -0.28 8.43 9.04", "O -4.86 10.09 8.98", "O 5.26 2.13 8.98", "O 4.34 6.91 8.96", "O 8.87 5.35 8.95", "O 9.88 0.51 8.95", "Si -0.41 2.65 8.53", "Si -1.35 7.35 8.52", "Si 6.94 9.00 8.48", "Si 4.19 1.04 8.48", "Si 7.84 4.22 8.46", "Si 2.35 10.58 8.46", "Si 3.28 5.81 8.44", "O -2.64 8.05 7.85", "O -1.70 3.32 7.84", "O 1.95 6.49 7.83", "O 5.65 9.68 7.81", "O 6.53 4.88 7.81", "O 2.90 1.72 7.81", "O 7.50 0.13 7.80", "O 0.32 1.72 7.42", "O -0.64 6.44 7.39", "O 7.65 8.05 7.38", "O 4.90 0.09 7.38", "O 8.58 3.28 7.37", "O 3.04 9.63 7.36"]}, "beyond_DFT": {"method": "The RPA is exact exchange and the random-phase approximation's correlation on PBEsol's orbitals, in our DFT code, as single points without spin on the r²SCAN+rVV10 structures, and rSE adds renormalised single excitations. The slabs have one shifted k-point, or 2×2 where that needed a large correction, and 10 Å or more of vacuum, and the response a cutoff of 200 eV, with our DFT code's own corrections for the mesh and that cutoff. A 2×2 mesh moved three such energies by at most 2%, and six with large corrections by 1 to 22% (about 0.02 eV at most). 400 eV moved three on Si(100) by about 1%. These values haven't been checked against measurements.", "k_mesh": "1×1", "reaction": "HCl(g) → HCl(surface, split or whole)", "mean_from_the_starting_surface_eV": {"RPA": -0.12, "RPA+rSE": -0.2}}, "run_times": ["r²SCAN+rVV10 relaxation of the starting surface in our DFT code, with other functionals' single points (147 atoms): 411 s on 16 vCPUs (AMD EPYC).", "r²SCAN+rVV10 relaxations of a gas in our DFT code, with other functionals' single points, 2 runs (2 to 3 atoms): 291 to 800 s each on 8 vCPUs (AMD EPYC).", "relaxations with the treatment undone, on the learned potential PET-MAD-S (1.6): 85 s on 16 vCPUs (AMD EPYC).", "HSE06 single points in our DFT code, from r²SCAN+rVV10's states, 2 runs (147 to 149 atoms): 38 to 65 s each on one H200.", "basin hopping on the learned potentials PET-MAD-XS and PET-MAD-S (1.6), 2 runs (149 atoms): 1,661 to 1,973 s each on 16 vCPUs (AMD EPYC).", "r²SCAN+rVV10 relaxations of a coverage's candidates in our DFT code, with other functionals' single points (149 atoms): 1,640 s on 16 vCPUs (AMD EPYC).", "relaxations with a learned potential, and not DFT (149 atoms): 2 s on one shared H100.", "r²SCAN+rVV10 relaxations of the surfaces that products leave behind, in our DFT code, with other functionals' single points (146 atoms): 582 s on 16 vCPUs (AMD EPYC).", "the RPA on PBEsol's orbitals, in our DFT code, 2 runs (147 to 149 atoms): 59 to 63 s each on one H200.", "the RPA on PBEsol's orbitals, in our DFT code (2 atoms): 12 s on one H100."]}